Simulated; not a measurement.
{"formula": "Ag4SiS4", "space_group": "C2", "property": "band gap", "method": {"name": "HSE06, without phonons or spin–orbit coupling, but for the values that name the coupling", "program": "dft", "known_error": "In our tests on 80 compounds of Cu or Ag, HSE06 missed the measured gap by 0.35 eV on average, and was usually too narrow."}, "notes": ["Coordinates of k are in the reciprocal axes of the conventional cell."], "values": {"band_gap_eV": 1.35, "gap_type": "indirect", "valence_top_at": "zone-boundary point k = (0.5, 0.5, −0.5)", "conduction_bottom_at": "Γ", "least_direct_gap_eV": 1.78, "least_direct_gap_at": "zone-boundary point k = (0.5, 0.5, −0.5)", "band_gap_with_spin_orbit_eV": 1.34}, "structure": {"cell": {"a": 11.273, "b": 6.358, "c": 6.04, "beta": 121.05}, "sites": [["Ag", "2a", 0, 0, 0], ["Ag", "2b", 0, 0.4068, 0.5], ["Ag", "4c", 0.1456, 0.0233, 0.6143], ["Si", "2a", 0, 0.5085, 0], ["S", "4c", 0.1264, 0.6902, 0.3415], ["S", "4c", 0.1464, 0.3121, 0.9682]], "relaxed_in": "r²SCAN", "starting_structure": "a calculated one from the Alexandria database"}, "ground_state": {"method": "r²SCAN", "program": "dft", "energy_above_hull_meV_per_atom": 87, "band_gap_eV": 0.77, "magnetic_order": "none"}, "notes_on_the_results": {"notes": ["The gap with spin–orbit coupling is HSE06's, less the 0.01 eV that the coupling takes from the gap in r²SCAN on this structure."]}, "run_times": {"this_property": ["HSE06 single point with band energies (9 atoms, 75 k-points, bands at 7 k-points): 38 s on 16 vCPUs (AMD EPYC).", "r²SCAN+SOC single point with band energies (9 atoms, 72 k-points, with a search for the band edges over many further k-points): 42 s on 16 vCPUs (AMD EPYC).", "Together these used 21 vCPU-minutes.", "Of these, the runs added for a study of the band edges with spin–orbit coupling (methods run: r²SCAN+SOC) used 11 vCPU-minutes.", "A calculation may also rest on runs that weren't added for it."]}}